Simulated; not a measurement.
{"formula": "Sc3Cu2Zn9", "space_group": "Immm", "property": "plasma frequency and Fermi velocity", "method": {"name": "r²SCAN", "program": "The DFT code and BoltzTraP2 26.3.1", "known_error": "In our tests on 28 metals, its plasma frequencies missed the measured ones by 13% in the median and were mostly too high, most of all in the magnets Fe and FeSn, at 1.7 and 2.6 times the measured."}, "notes": ["The sums over the Fermi surface are at 300 K, without spin–orbit coupling. The plasma frequency is Drude's, unscreened. All electrons are taken to have one mean free path λ, which isn't calculated. Correlations that make electrons heavier are left out."], "caution": "Some of these results are doubtful; see the notes after them.", "structure": {"cell": {"a": 4.203, "b": 9.174, "c": 11.295}, "sites": [["Sc", "2a", 0, 0, 0], ["Sc", "4i", 0, 0, 0.2897], ["Cu", "4h", 0, 0.1563, 0.5], ["Zn", "2d", 0.5, 0, 0.5], ["Zn", "8l", 0, 0.2768, 0.1362], ["Zn", "8l", 0, 0.366, 0.3581]], "relaxed_in": "r²SCAN", "starting_structure": "a calculated one from the Alexandria database"}, "values": {"plasma_frequency_eV": 4.64, "rms_fermi_velocity_1e5_m_per_s": 5.13, "resistivity_times_mean_free_path_1e-16_ohm_m2": 12.7, "lowest_plasma_frequency_eV": 4.07, "highest_plasma_frequency_eV": 4.92, "resistivity_times_mean_free_path_along_best_axis_1e-16_ohm_m2": 11.1, "resistivity_times_mean_free_path_along_worst_axis_1e-16_ohm_m2": 14.8}, "ground_state": {"method": "r²SCAN", "program": "dft", "energy_above_hull_meV_per_atom": 29, "magnetic_order": "none"}, "notes_on_the_results": {"notes": ["The plasma frequency is 4.92 eV along a, 4.87 along c and 4.07 along b, with a root mean square of 4.64. On their own k-mesh, these sums have 0.49 states per eV and atom at the Fermi level.", "The resistivity times λ is 11.1 × 10⁻¹⁶ Ω m² along a, 12.8 along c and 14.8 along b, with a harmonic mean of 12.7.", "A check of the slopes at some points suggests that the interpolation makes the plasma frequency about 4% too low."]}, "run_times": {"this_property": ["r²SCAN single point with band energies, 19 runs (14 atoms, 288 k-points): from 12 s (bands at 72 k-points) to 78 s (bands at 1,338 k-points) on 16 vCPUs (AMD EPYC), summing to 14 min.", "BoltzTraP2, band interpolation and Boltzmann transport, 4 runs (14 atoms): from 4 s (8 bands, 72 irreducible k-points) to 14 s (9 bands, 1,151 irreducible k-points) on 4 vCPUs (AMD EPYC), summing to 29 s.", "BoltzTraP2, band interpolation and Boltzmann transport, 2 runs (14 atoms, 9 bands): 44 s (3,278 irreducible k-points) and 6.6 min (9,371 irreducible k-points) on 32 vCPUs (AMD EPYC).", "Together these used 7.7 vCPU-hours."]}}